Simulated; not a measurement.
{"formula": "TlCdZrF7", "space_group": "Cmcm", "property": "dielectric response", "method": {"name": "r²SCAN perturbation theory, at 0 K", "program": "dft"}, "notes": ["The indices and the reflectance, at normal incidence, hold well below the gap and above the vibrations, and the polarisability is by Clausius and Mossotti's relation. A single permittivity is a mean over directions, and the single index and the reflectance follow from the mean electronic permittivity. The principal indices are listed lowest first, and the birefringence is their spread.", "Tensors have x along a and y in the plane of a and b, and a Born tensor is that of the atom at its site's listed position, with a row for each direction of the field. An element's sites are numbered in the structure's order.", "The listed frequencies are harmonic, at Γ and transverse, with each degenerate set given once, and a negative one is imaginary. Stability away from Γ wasn't calculated.", "The values leave out spin–orbit coupling.", "The remaining notes are on the crystal's structure and ground state.", "The gap of a halide in r²SCAN is typically 25 to 35% too narrow, by our tests.", "With spin–orbit coupling a gap in r²SCAN is usually too narrow, so it needn't be nearer the real one than the gap without."], "values": {"static_permittivity": null, "electronic_permittivity": 2.58, "ionic_permittivity": null, "refractive_index": 1.6, "principal_refractive_indices": [1.597, 1.602, 1.616], "birefringence": 0.018, "reflectance_below_the_gap": 0.054, "electronic_polarisability_Å3_per_formula_unit": 13.2, "static_permittivity_tensor": null, "electronic_permittivity_tensor": [[2.55, 0, 0], [0, 2.61, 0], [0, 0, 2.57]], "born_charges_e": [{"site": "Tl", "mean": 1.64, "tensor": [[1.19, 0, 0], [0, 1.69, -0.08], [0, -0.09, 2.03]]}, {"site": "Cd", "mean": 2.57, "tensor": [[2.75, 0, 0], [0, 2.5, 0], [0, 0, 2.48]]}, {"site": "Zr", "mean": 4.77, "tensor": [[4.9, 0, 0], [0, 4.86, 0], [0, 0, 4.57]]}, {"site": "F1", "mean": -1.25, "tensor": [[-0.75, 0, 0], [0, -2.37, 0], [0, 0, -0.63]]}, {"site": "F2", "mean": -1.29, "tensor": [[-0.71, 0, 0], [0, -0.82, -0.06], [0, -0.06, -2.36]]}, {"site": "F3", "mean": -1.27, "tensor": [[-1.39, -0.2, 0], [-0.28, -1.47, 0], [0, 0, -0.94]]}, {"site": "F4", "mean": -1.3, "tensor": [[-1.93, -0.3, 0], [-0.26, -1.05, 0], [0, 0, -0.93]]}], "infrared_active_frequencies_cm-1": [-29, 4, 33, 36, 47, 52, 58, 116, 136, 145, 157, 188, 190, 217, 247, 291, 317, 329, 369, 380, 403, 418, 422, 497, 541, 580], "permittivity_that_each_adds": null, "other_optical_frequencies_cm-1": [-43, 22, 36, 43, 57, 63, 77, 88, 97, 97, 125, 125, 151, 161, 187, 194, 198, 223, 228, 292, 297, 321, 332, 373, 381, 406, 411, 446, 479, 511, 590], "highest_polar_longitudinal_frequency_cm-1": 592}, "structure": {"cell": {"a": 6.835, "b": 11.073, "c": 8.512}, "sites": [["Tl", "4a", 0, 0, 0], ["Cd", "4c", 0, 0.3077, 0.25], ["Zr", "4c", 0, 0.693, 0.25], ["F", "4c", 0, 0.5094, 0.25], ["F", "8f", 0, 0.2962, 0.5132], ["F", "8g", 0.1774, 0.8493, 0.25], ["F", "8g", 0.2043, 0.1413, 0.25]], "relaxed_in": "r²SCAN", "starting_structure": "a calculated one from the Materials Project"}, "ground_state": {"method": "r²SCAN", "program": "dft", "energy_above_hull_meV_per_atom": 2, "magnetic_order": "none"}, "notes_on_the_results": {"notes": ["The static permittivity is too unsure to count as a result. A vibration at Γ is imaginary, at 43i cm⁻¹, so in r²SCAN the crystal would distort, unless zero-point motion or heat holds it. The ions' response holds only at a minimum. Moving the atoms along the vibration at 43i cm⁻¹ would lower the space group to C2/m. From the electrons and the real vibrations alone, the static permittivity would be 13.0 along a, 13.6 along b and 943 along c, with a mean of 323.", "The lowest optical vibration's kinetic energy is 99% F, and the highest one's 100% F.", "By site, the lowest vibration's kinetic energy is 62% F1 and 31% F2.", "The structure's symmetry forbids piezoelectricity."], "on_the_method": {"known_error": "In our tests against measurements, in r²SCAN, electronic permittivities under 5, in transition metals' compounds, were typically 10% off (4 crystals)."}}, "run_times": {"this_property": ["r²SCAN DFPT Γ-point phonons, permittivity and Born charges with their ground state (20 atoms, 36 k-points, further k-points of its own for the field's response): 85 s on 16 vCPUs (Intel Xeon)."]}}